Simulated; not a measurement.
{"formula": "Na2BaSi2O6", "space_group": "P2_1", "property": "Seebeck coefficient against doping and temperature", "of": {"carriers": "electrons"}, "method": {"name": "Boltzmann equation at a constant relaxation time, on HSE06's bands with spin–orbit coupling, as our own script fitted them to its levels and r²SCAN's", "program": "The DFT code and BoltzTraP2 26.3.1", "known_error": "In our only tests with gaps over 1 eV in r²SCAN, on three oxides and TiCoSb, whose gaps reach 2.2 eV, it fell short of all 14 measured coefficients, typically by a third. Our checks add no k-points between the lines that a note describes, so a value can occasionally be off by several times what they show, above all where many bands cross near an edge, as in a supercell."}, "notes": ["Each mass is that of one parabolic band with as many electrons and the same conductivity or Seebeck coefficient.", "The values without an axis are for grains of all orientations side by side. In so low a symmetry the axes are the conductivity's principal ones, which are found anew at each doping and temperature.", "While one sign of carrier conducts, the coefficient depends on how the relaxation time changes with energy, and not on its length. The second set of values has scattering in proportion to the density of states, which in doped crystals missed measurements by more, nearly always falling short, and sometimes had the wrong sign.", "The highest power factor is sought among the dopings of 10¹⁷ to 10²¹ per cm³ that give the coefficient the carriers' own sign, and leave the Fermi level within 0.5 eV of the gap.", "Doping only moves the Fermi level in the static crystal's bands, which is crude at 10²¹ per cm³. Phonon drag and polarons are left out, and whether the crystal can be so doped or so heated isn't calculated.", "The remaining notes are on the crystal's structure and ground state.", "The gap in r²SCAN is typically 20 to 30% too narrow, by our tests."], "caution": "Some of these results are doubtful; see the notes after them.", "values": {"net_doping_per_cm3": [1e+18, 1e+19, 1e+20, 1e+21], "seebeck_coefficient_microvolt_per_K": {"300 K": [-392, -202, -63, null], "600 K": [-482, -287, -115, null], "900 K": [-534, -338, -155, null]}, "seebeck_coefficient_with_scattering_by_density_of_states_microvolt_per_K": {"300 K": [-348, -163, -40, null], "600 K": [-435, -242, -80, null], "900 K": [-486, -290, -113, null]}, "seebeck_coefficient_by_axis_microvolt_per_K": {"best conducting": {"300 K": [-392, -203, -63, null], "600 K": [-482, -287, -116, null], "900 K": [-536, -340, -158, null]}, "second": {"300 K": [-392, -202, -62, null], "600 K": [-482, -287, -115, null], "900 K": [-535, -338, -156, null]}, "third": {"300 K": [-392, -202, -62, null], "600 K": [-482, -286, -114, null], "900 K": [-532, -335, -150, null]}}, "conductivity_over_relaxation_time_1e18_per_ohm_m_s": {"300 K": [0.061, 0.61, 5.9, null], "600 K": [0.06, 0.59, 5.7, null], "900 K": [0.058, 0.58, 5.6, null]}, "conductivity_over_relaxation_time_by_axis_1e18_per_ohm_m_s": {"best conducting": {"300 K": [0.062, 0.62, 6.0, null], "600 K": [0.061, 0.61, 5.9, null], "900 K": [0.06, 0.59, 5.8, null]}, "second": {"300 K": [0.061, 0.6, 5.8, null], "600 K": [0.059, 0.59, 5.7, null], "900 K": [0.058, 0.57, 5.6, null]}, "third": {"300 K": [0.06, 0.6, 5.7, null], "600 K": [0.059, 0.58, 5.6, null], "900 K": [0.057, 0.56, 5.4, null]}}, "fermi_level_above_the_conduction_band_bottom_eV": {"300 K": [-0.05, 0.02, 0.17, null], "600 K": [-0.16, -0.03, 0.15, null], "900 K": [-0.29, -0.1, 0.13, null]}, "conductivity_mass_in_electron_masses": {"300 K": [0.46, 0.46, 0.48, null], "600 K": [0.47, 0.47, 0.49, null], "900 K": [0.49, 0.49, 0.5, null]}, "seebeck_mass_in_electron_masses": {"300 K": [0.45, 0.46, 0.46, null], "600 K": [0.46, 0.46, 0.46, null], "900 K": [0.46, 0.46, 0.46, null]}, "highest_power_factor_over_relaxation_time_1e10_W_per_m_K2_s": {"300 K": 2.8, "600 K": 7.7, "900 K": 13}, "doping_at_that_power_factor_per_cm3": {"300 K": 3e+19, "600 K": 7e+19, "900 K": 1e+20}, "seebeck_coefficient_at_that_power_factor_microvolt_per_K": {"300 K": -131, "600 K": -137, "900 K": -141}, "gap_of_these_bands_eV": 6.07}, "structure": {"cell": {"a": 5.708, "b": 4.77, "c": 11.366, "beta": 91.47}, "sites": [["Na", "2a", 0.1818, -0.0022, 0.4851], ["Na", "2a", 0.3006, 0.5, 0.3211], ["Ba", "2a", 0.2518, 1.0121, 0.0971], ["Si", "2a", 0.2206, 0.9488, 0.8042], ["Si", "2a", 0.3218, 0.4567, 0.652], ["O", "2a", 0.0128, 0.5282, 0.1276], ["O", "2a", 0.1739, 0.6247, 0.7549], ["O", "2a", 0.2248, 0.5182, 0.5214], ["O", "2a", 0.2532, 0.1224, 0.679], ["O", "2a", 0.4024, 0.002, 0.3221], ["O", "2a", 0.4572, 0.9756, 0.8826]], "relaxed_in": "r²SCAN", "starting_structure": "a measured one from the Crystallography Open Database"}, "ground_state": {"method": "r²SCAN", "program": "dft", "energy_above_hull_meV_per_atom": 8, "magnetic_order": "none"}, "notes_on_the_results": {"notes": ["The bands are r²SCAN's, corrected by a fit to HSE06's own levels at 36 k-points. Near the edges the fit misses a point that is left out of it by about 1 meV, on average.", "The bands have a gap of 6.07 eV, against a gap of 5.03 eV in r²SCAN with spin–orbit coupling.", "Within 0.3 eV of their bottom, the conduction bands have minima at Γ (one valley).", "The sums count the calculated bands' states within 1.2 eV of the band edges, with BoltzTraP2's limit on the Fermi function's argument (fd._FD_XMAX) set to 60. For the second set, our script finds the mean squared velocity at each energy in bins of 0.005 meV, on up to eight randomly shifted k-meshes.", "BoltzTraP2 interpolated the bands from 821 k-points that symmetry leaves distinct, and misses further points near the edges by about 1 meV. The crystal's lattice planes lie up to 11.4 Å apart, so each k-point near a band edge was put on a line of 16 across the zone, at right angles to those planes. As a check, the sums were repeated with lines of half as many, and with a Fourier series that is smoother from one line to the next, each time with other random shifts. That changes the given tables of Seebeck coefficients and conductivities by 1% or less, with a coefficient's size taken as at least 86 μV/K and at most 500.", "A null Seebeck coefficient at one doping is where the Fermi level would lie over 0.5 eV beyond the gap, which wasn't calculated."]}, "run_times": {"this_property": ["r²SCAN+SOC single point with band energies, 5 runs (22 atoms, 32 k-points): from 18 s (bands at 6 k-points) to 66 s (bands at 102 k-points) on 16 vCPUs (AMD EPYC), summing to 3.0 min.", "Gaussian-process model of a hybrid's correction to the bands, 3 runs: 1 to 2 s each on 4 vCPUs (AMD EPYC), summing to 5 s.", "HSE06+SOC single point with band energies, 2 runs (22 atoms, 12 k-points, light settings): 3.2 min (bands at 12 k-points) and 3.6 min (bands at 18 k-points) on 16 vCPUs (AMD EPYC).", "r²SCAN+SOC single point with band energies, 7 runs (22 atoms, 32 k-points): from 2.5 min to 5.5 min (both of those: bands at 96 k-points) on 16 vCPUs (Intel Xeon), summing to 24 min.", "BoltzTraP2, band interpolation and Boltzmann transport, 3 runs (22 atoms): from 45 s (30 bands, 417 irreducible k-points) to 66 s (32 bands, 821 irreducible k-points) on 4 vCPUs (AMD EPYC), summing to 2.9 min.", "BoltzTraP2, band interpolation and search for valleys (22 atoms, 32 bands, 157 irreducible k-points): 3 s on 4 vCPUs (AMD EPYC).", "Together these used 9.3 vCPU-hours."]}}